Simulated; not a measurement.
{"formula": "SnHPO4", "space_group": "P2_1/c", "property": "dielectric response", "method": {"name": "r²SCAN perturbation theory for the field, and r²SCAN+rVV10 finite displacements for the vibrations, at 0 K", "program": "dft", "known_error": "In our tests against measurements, in r²SCAN, electronic permittivities of main-group and closed-shell compounds were typically 4% too high (65 crystals), and static ones from 20 to 40 were 16% off (20, mostly measured at room temperature), but no tested crystal was molecular or hydrogen-bonded."}, "notes": ["Any group that turns in the real crystal, and would add to the static permittivity, is held here in one orientation.", "The indices and the reflectance, at normal incidence, hold well below the gap and above the vibrations, and the polarisability is by Clausius and Mossotti's relation. A single permittivity is a mean over directions, and the single index and the reflectance follow from the mean electronic permittivity. The principal indices are listed lowest first, and the birefringence is their spread.", "Tensors have x along a and y in the plane of a and b, and a Born tensor is that of the atom at its site's listed position, with a row for each direction of the field. An element's sites are numbered in the structure's order.", "The listed frequencies are harmonic, at Γ and transverse, with each degenerate set given once. Stability away from Γ wasn't calculated.", "The values leave out spin–orbit coupling.", "The remaining notes are on the crystal's structure and ground state.", "The gap in r²SCAN+rVV10 is typically 20 to 30% too narrow, by our tests."], "caution": "Some of these results are doubtful; see the notes after them.", "structure": {"cell": {"a": 4.595, "b": 13.431, "c": 5.753, "beta": 98.37}, "sites": [["Sn", "4e", 0.0609, 0.1552, 0.119], ["H", "4e", 0.4118, 0.0131, 0.7093], ["P", "4e", 0.4184, 0.6506, 0.9251], ["O", "4e", 0.186, 0.7183, 0.7864], ["O", "4e", 0.3127, 0.2135, 0.4658], ["O", "4e", 0.3039, 0.59, 0.1151], ["O", "4e", 0.4878, 0.0805, 0.7699]], "relaxed_in": "r²SCAN+rVV10", "starting_structure": "a measured one from the Crystallography Open Database"}, "values": {"static_permittivity": 22.0, "electronic_permittivity": 3.38, "ionic_permittivity": 18.6, "refractive_index": 1.84, "principal_refractive_indices": [1.808, 1.826, 1.877], "birefringence": 0.069, "reflectance_below_the_gap": 0.087, "electronic_polarisability_Å3_per_formula_unit": 9.26, "static_permittivity_tensor": [[20.8, 0, -13.9], [0, 10.4, 0], [-13.9, 0, 34.7]], "electronic_permittivity_tensor": [[3.35, 0, 0.05], [0, 3.27, 0], [0.05, 0, 3.51]], "born_charges_e": [{"site": "Sn", "mean": 3.16, "tensor": [[3.16, 0.13, -0.2], [0.09, 2.68, -0.06], [-0.22, -0.2, 3.64]]}, {"site": "H", "mean": 0.95, "tensor": [[0.43, 0.31, 0.1], [0.39, 1.98, 0.51], [0.06, 0.28, 0.44]]}, {"site": "P", "mean": 3.72, "tensor": [[3.97, 0.26, 0.65], [-0.03, 3.29, 0.09], [0.47, -0.14, 3.9]]}, {"site": "O1", "mean": -2.05, "tensor": [[-2.0, 0.92, -0.59], [0.82, -2.0, 0.13], [-0.63, 0.04, -2.15]]}, {"site": "O2", "mean": -2.09, "tensor": [[-2.27, 0.96, -0.71], [0.67, -1.76, -0.19], [-0.63, -0.47, -2.24]]}, {"site": "O3", "mean": -1.96, "tensor": [[-1.94, -0.08, 0.53], [0.01, -1.96, 0.38], [0.67, 0.47, -1.99]]}, {"site": "O4", "mean": -1.73, "tensor": [[-1.35, -0.37, 0.21], [-0.52, -2.24, 0.2], [0.27, 0.24, -1.6]]}], "infrared_active_frequencies_cm-1": [62, 64, 102, 115, 127, 129, 149, 150, 160, 171, 185, 213, 213, 288, 300, 390, 402, 441, 473, 522, 528, 533, 551, 567, 578, 868, 879, 902, 913, 968, 970, 1022, 1022, 1092, 1094, 1243, 1243, 2833, 2957], "permittivity_that_each_adds": [12.4, 0.7, 0.14, 0.85, 0.12, 0.09, 0.68, 0.03, 0.0, 1.28, 0.74, 0.06, 0.08, 0.07, 0.08, 0.0, 0.0, 0.05, 0.01, 0.07, 0.05, 0.15, 0.07, 0.07, 0.01, 0.04, 0.02, 0.0, 0.03, 0.09, 0.23, 0.03, 0.07, 0.04, 0.1, 0.02, 0.0, 0.1, 0.01], "other_optical_frequencies_cm-1": [20, 36, 62, 67, 82, 106, 119, 142, 151, 156, 162, 173, 174, 190, 206, 221, 266, 277, 395, 403, 436, 459, 508, 526, 539, 550, 555, 562, 859, 859, 920, 930, 972, 989, 991, 1001, 1072, 1113, 1299, 1300, 2765, 2765], "highest_polar_longitudinal_frequency_cm-1": 2967}, "ground_state": {"method": "r²SCAN+rVV10", "program": "dft", "energy_above_hull_meV_per_atom": 0, "magnetic_order": "none"}, "notes_on_the_results": {"notes": ["Light that passes straight through the layers has indices of 1.826 and 1.877, which differ by 0.051.", "For a field straight across the layers the static permittivity is 10.4. Of the 18.6 that the ions add to the mean permittivity, 12.4 comes from the vibration at 62 cm⁻¹ (kinetic energy 50% Sn, 39% O and 11% P). The polar vibrations' mean frequency, weighted by what each adds and taken over inverse squares, is 72 cm⁻¹.", "The lowest optical vibration's kinetic energy is 80% Sn and 14% O, and the highest one's 94% H.", "A proton lies in a short hydrogen bond, which harmonic vibrations describe poorly.", "The structure's symmetry forbids piezoelectricity."]}, "run_times": {"this_property": ["r²SCAN+rVV10 finite-difference Γ-point phonons with their ground state (28 atoms, 30 k-points): 2.7 min on 16 vCPUs (AMD EPYC).", "r²SCAN DFPT permittivity and Born charges with their ground state (28 atoms, 30 k-points, further k-points of its own for the field's response): 31 s on 16 vCPUs (AMD EPYC).", "Together these used 52 vCPU-minutes."]}}